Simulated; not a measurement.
{"formula": "Ca6P2NBr3", "space_group": "C2/m", "property": "relaxed structure and formation energy", "method": {"name": "r²SCAN+rVV10", "program": "dft"}, "notes": ["A learned potential took the relaxation's first steps, and DFT finished it. No distortion of lower symmetry was looked for, except any that an order of spins or orbitals brings, so the crystal may be unstable against one.", "The hull is built from a list of measured and predicted phases of these elements, in the same method. Most of those were relaxed by a learned potential and then loosely by DFT, which in a few left the potential's cell as it was.", "A label such as Ca1 counts that element's sites, in the structure's order.", "Our list of phases has no other structure of this formula, so none was compared.", "The gap in r²SCAN+rVV10 is typically 20 to 30% too narrow, by our tests."], "values": {"formation_energy_eV_per_atom": -1.739, "energy_above_hull_meV_per_atom": 28, "cohesive_energy_eV_per_atom": 4.21, "band_gap_eV": 2.03, "gap_is_direct": false, "least_direct_gap_eV": 2.13, "density_g_per_cm3": 3.15, "volume_Å3_per_atom": 24.47, "magnetic_order": "none", "dimensions_of_bonding": 3, "is_polar": false, "nearest_neighbours_Å": {"Ca–N": 2.5, "Ca–P": 2.79, "Ca–Br": 3.07}, "neighbours": {"Ca1": "1 N at 2.50 Å, 2 P at 2.79 Å and 3 Br (2 at 3.07 and 1 at 3.32 Å) [CaNP₂Br₃ octahedron, angles 78 to 99°]", "Ca2": "1 N at 2.50 Å, 2 P at 2.79 Å and 3 Br (1 at 3.07, 1 at 3.08 and 1 at 3.33 Å) [CaNP₂Br₃ octahedron, angles 78 to 99°]", "P": "6 Ca at 2.79 Å", "N": "6 Ca at 2.50 Å", "Br1": "6 Ca (4 at 3.08 and 2 at 3.32 Å)", "Br2": "6 Ca (4 at 3.07 and 2 at 3.33 Å)"}, "shortest_distances_of_other_pairs_Å": {"Ca–Ca": 3.41}, "lowest_mixture_of_other_formulas": [{"formula": "Ca2PBr", "space_group": "R-3m", "share_of_atoms": 0.667, "formation_energy_eV_per_atom": -1.808, "structure_is_by_analogy": true}, {"formula": "Ca2NBr", "space_group": "R-3m", "share_of_atoms": 0.333, "formation_energy_eV_per_atom": -1.684, "structure_is_from": "the Materials Project"}], "energy_above_that_mixture_meV_per_atom": 28}, "structure": {"cell": {"a": 6.992, "b": 12.117, "c": 7.309, "beta": 108.52}, "sites": [["Ca", "4i", 0.2377, 0, 0.8067], ["Ca", "8j", 0.2153, 0.1508, 0.1941], ["P", "4g", 0, 0.333, 0], ["N", "2a", 0, 0, 0], ["Br", "2d", 0, 0.5, 0.5], ["Br", "4h", 0, 0.1651, 0.5]], "relaxed_in": "r²SCAN+rVV10", "before_relaxation": {"source": "a calculated one from the Alexandria database", "space_group": "C2/m", "cell": {"a": 7.048, "b": 12.221, "c": 7.431, "beta": 108.29}, "sites": [["Ca", "4i", 0.2391, 0, 0.8088], ["Ca", "8j", 0.2143, 0.1508, 0.1914], ["P", "4g", 0, 0.3329, 0], ["N", "2a", 0, 0, 0], ["Br", "2d", 0, 0.5, 0.5], ["Br", "4h", 0, 0.1637, 0.5]]}}, "notes_on_the_results": {"notes": ["Through its 2 P, 1 N and 3 Br, each Ca shares edges with 12 Ca, and corners with 6 Ca (Ca–N/P/Br–Ca 172 to 180°).", "The formation energy is relative to fcc Ca, black P (measured enthalpies usually start from red P or else from white P, which lies higher), N₂ molecules and solid Br₂.", "No moments survive from a start with parallel spins.", "The band gap is indirect, from a point near k = (0.67, 0, −0.33) to the zone-boundary point k = (0.5, 0.5, −0.5). The least direct gap lies at the zone-boundary point k = (0, 1, 0). Here k is in the reciprocal axes of the conventional cell."], "on_the_method": {"known_error": "On compounds with a large volume per atom in our tests, it missed measured formation enthalpies by 0.06 eV per atom and volumes by 1.7% on average. Its competing phases and elements may have used any of our builds. Put on one zero, their energies agreed within 0.13 meV per atom in nine of ten, but about one magnetic run in fifty ended in another state."}}, "run_times": {"relaxation_and_ground_state": ["The learned potential PET-MAD, first guess at the structure, which DFT may not use (12 atoms): 11 s on 4 vCPUs (Intel Xeon).", "r²SCAN+rVV10 single point (12 atoms, 40 k-points, spin-polarised): 16 s on 4 vCPUs (Intel Xeon).", "r²SCAN+rVV10 single point (12 atoms, 135 k-points): 10 s on 16 vCPUs (Intel Xeon).", "r²SCAN+rVV10 relaxation (12 atoms, 40 k-points, 5 steps): 10 s on 16 vCPUs (Intel Xeon).", "r²SCAN+rVV10 single point with band energies, 2 runs (12 atoms, 36 k-points): 10 s (bands at 80 k-points) and 10 s (bands at 54 k-points) on 16 vCPUs (Intel Xeon).", "r²SCAN+rVV10 single point with band energies (12 atoms, 36 k-points, bands at 15 k-points): 18 s on 4 vCPUs (Intel Xeon).", "Together these used 14 vCPU-minutes."]}}